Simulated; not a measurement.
{"formula": "Ir", "space_group": "Fm-3m", "property": "dilute substitutional solute", "of": {"solute": "Se"}, "method": {"name": "r²SCAN supercell, relaxed in a fixed cell and corrected for its strain", "program": "dft", "known_error": "In pure non-magnetic metals, plain r²SCAN missed 22 measured heats of solution by 0.13 eV on average and up to 0.5, 32 changes of volume by 0.6 Å³ and up to 3.8, with transition metals' the worst, and 18 bindings with a vacancy by 0.07 eV and up to 0.2, and all three heats at saturation were 0.3 to 0.7 eV too high."}, "notes": ["One atom of Se took the place of one of Ir in a supercell of 48 atoms that repeats every 9.4 Å, and the atoms were relaxed in the fixed cell.", "No site between the atoms was calculated. Each relaxation kept its starting symmetry, so a lower form with less would have been missed. Zero-point motion and the entropy of vibrations are left out.", "The values leave out spin–orbit coupling."], "caution": "The crystal's structure or ground state is in some doubt; see the notes after the results.", "structure": {"cell": {"a": 3.844}, "sites": [["Ir", "4a", 0, 0, 0]], "relaxed_in": "r²SCAN", "starting_structure": "a measured one from the Crystallography Open Database"}, "values": {"replaces": "Ir", "heat_of_solution_from_its_element_eV": 2.77, "heat_of_solution_at_saturation_eV": 3.4, "change_of_volume_Å3_per_solute_atom": 3.0, "strongest_binding_with_a_neighbouring_vacancy_eV": 0.8}, "ground_state": {"method": "r²SCAN", "program": "dft", "energy_above_hull_meV_per_atom": 0, "magnetic_order": "none"}, "notes_on_the_results": {"notes": ["Its heat of solution is 2.77 eV, counted from trigonal Se (space group P3_121). At saturation the heat is 3.40 eV, with a chemical potential, counted from the element at 0 K, of −0.62 eV for Se, in equilibrium with solid IrSe₂ from the Materials Project. The higher that is, the less dissolves.", "Relaxing moves the nearest atoms: 12 Ir by 0.03 Å outwards on average. By the cell's stress and the host's bulk modulus, each atom of Se would swell the crystal by 3.0 Å³, or 21% of a mean atom's volume. For the fixed cell's strain, 0.01 eV has been taken off its energy there. No moment was put on the solute.", "Its binding energy with a vacancy of Ir at 2.72 Å is 0.80 eV, so they attract. There the Se moves 0.63 Å towards the empty site, which is 23% of the way. That is counted from the solute and the vacancy in cells of their own, with every cell corrected for its strain.", "The remaining notes are on the crystal's structure and ground state.", "Learned potentials relaxed some other structures of this formula and put them higher, and DFT didn't calculate them, so one may still be lower."]}, "run_times": {"this_property": ["Choice of a supercell: 4 s on 16 vCPUs (AMD EPYC).", "r²SCAN single point, 3 runs (1 atom, 10,368 k-points): 27 to 28 s each on 4 vCPUs (AMD EPYC), summing to 82 s.", "r²SCAN single point, 6 runs: from 50 s (48 atoms, 3×3×3 k-mesh, spin-polarised) to 4.5 min (47 atoms, 6×6×6 k-mesh) on 16 vCPUs (AMD EPYC), summing to 13 min.", "r²SCAN relaxation in a fixed cell, 6 runs (3×3×3 k-mesh): from 29 s (48 atoms, 4 steps) to 93 s (47 atoms, 7 steps) on 16 vCPUs (AMD EPYC), summing to 4.7 min.", "Together these used 4.9 vCPU-hours.", "Its runs, timed or not, include those on the perfect crystal, but not any shared ones behind its elements' energies and its competing phases."]}}